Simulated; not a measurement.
{"formula": "MgAg12Al6", "space_group": "R-3", "property": "orbital make-up of the electronic states", "method": {"name": "r²SCAN, with Löwdin's projections of the states", "program": "our DFT code", "known_error": "In our tests on 61 crystals, our DFT code and VASP agreed within 0.05 eV on a centre and 1 point on a share nine times in ten, but another choice of orbitals often changes a share by 10 to 60% of itself, and typically moves a centre by 0.1 eV, or by 0.3 for an early metal's d and 0.7 for a metal's p."}, "notes": ["Our DFT code projects the states on free atoms' orbitals, made orthogonal by Löwdin's method, and our own script averages over energy, so counts and shares are approximate.", "A shell's centre is the mean energy of the middle 80% of its filled states, over all its element's atoms, and its marks are the means around their 10% and 90% points. Its count includes its share of the bonds, so a formally empty shell has one too.", "Energies are from the Fermi level, and states are counted down to −12 eV, or −17 for Al 3p. A shell may have gaps between its marks, so its centre is a mean and needn't be a level. Weight in a distant band can pull a mark far out, and the centre too.", "Densities of states are of both spins, and are converged to about 5%, except beside narrow peaks and in dips. Those at the Fermi level are averaged over about 0.1 eV, so beside a steep edge they take in its tail."], "caution": "Some of these results are doubtful; see the notes after them.", "structure": {"cell": {"a": 12.454, "c": 7.033}, "sites": [["Mg", "3a", 0, 0, 0], ["Ag", "18f", 0.0102, 0.1394, 0.6638], ["Ag", "18f", 0.0649, 0.5641, 0.672], ["Al", "18f", 0.0318, 0.2761, 0.3242]], "relaxed_in": "r²SCAN", "starting_structure": "a calculated one from the Alexandria database"}, "values": {"filled_shells": {"Ag 4d": {"electrons_per_atom": 9.8, "centre_eV": -5.62, "lower_mark_eV": -6.8, "upper_mark_eV": -4.3}, "Al 3p": {"electrons_per_atom": 2.6, "centre_eV": -3.87, "lower_mark_eV": -7.6, "upper_mark_eV": -0.7}}, "states_at_the_fermi_level_per_eV_per_atom": 0.24, "mean_states_per_eV_per_atom_in_ranges_from_the_fermi_level": {"−1.5 to 0 eV": 0.26, "−0.3 to 0 eV": 0.23, "0 to 0.3 eV": 0.25, "0 to 1.5 eV": 0.29}, "shares_at_the_fermi_level_percent": {"Al 3p": 43, "Ag 4d": 11, "the rest": 46}, "states_at_the_fermi_level_per_eV_per_atom_of_its_element": {"Ag 4d": 0.041, "Al 3p": 0.33}}, "ground_state": {"method": "r²SCAN", "program": "our DFT code", "energy_above_hull_meV_per_atom": 25, "magnetic_order": "none"}, "notes_on_the_results": {"notes": ["Within 1.5 eV of the Fermi level the density of states, per eV and atom and averaged over about 0.1 eV, is highest (0.33) at +1.15 eV. Within 1.5 eV of the Fermi level it is lowest (0.22) at −0.30 eV.", "The rest of the states lies in shells that aren't named, such as most elements' outer s, or in no orbital, as between the atoms. At the Fermi level it is so large that the named shells are a poor description. Most metals' empty p shells aren't projected on, so their neighbours' counts and shares take in part of that weight."]}, "run_times": {"this_property": ["Our DFT code, r²SCAN single point with density of states (19 atoms, 6×6×6 k-mesh, 11×11×11 k-mesh for the density of states): 62 s on 16 vCPUs (AMD EPYC)."]}}